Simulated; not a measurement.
{"subject": "A step of wet etching: the Si–O bond of Si(OH)₂–O in the ring Si(OH)₂O(SiH₂O)₄, attacked in water by F⁻, with 3 further water molecules", "context": "The cluster is a free molecule that stands for one site of SiO₂, with no lattice to hold it. The etchant is met in ammonium fluoride and buffered HF. Clusters and etchants are crossed systematically, so this needn't be a workable etch, and one step's rate isn't a film's etch rate.", "cluster_smiles": "O[Si:1]1(O)O[SiH2]O[SiH2]O[SiH2]O[SiH2][O:2]1", "etchant_smiles": "[F-:3]", "numbered_atoms": "1 is the centre, 2 leaves it, and 3 or an atom like it attacks. Protons on N, O, S and halogens are free to move, so the names are of the starting forms.", "total_charge": -1, "method": {"search": "A learned potential (OrbMol-v2), with a correction for the solvent that we fitted to DFT, searched at random for the complexes, intermediates and saddles, with protons passing directly or by way of the other molecules. It kept only paths on which the named etchant breaks the named bond, though a water may bind the centre too, and which leave the cluster's other bonds whole. So an attack by another of the molecules, on another bond or on a capping group may be faster. Most of that search ran on a quicker network that we taught to copy the potential, which then refined the lowest. All structures are closed shells, so no path by way of radicals, or of the solid's own electrons and holes, was searched.", "structures_and_vibrations": "B3LYP-D4 in PySCF, in a C-PCM continuum of water with SMD's radii (but at least 2 Å for metals), then converged the lowest candidates, followed each saddle downhill to both its ends by relaxations in short steps, and gave the vibrations, by differences of its forces. Its basis is def2-SVP on H to F, and def2-TZVP on heavier atoms without the main groups' f functions, with diffuse functions on N, chalcogens and halogens. Every structure, vibration and energy here is from DFT or beyond. ", "energies": "Final energies are single points by PySCF, in the def2-TZVPD basis with density fitting, in SMD's continuum of water at 25 °C, with SMD18's radii for Br and I and at least 2 Å for each metal. Elements past Kr have def2's scalar-relativistic core potentials, and there is no other relativity, no spin–orbit coupling and no counterpoise correction. The second continuum is C-PCM, with 1.2 times the van der Waals radii (1.32 Å for H, and at least 2.4 Å for metals) and no surface tensions. The values in a vacuum are on the same structures. There most ions with two or more negative charges don't bind their last electrons, which only the basis holds in. CCSD(T) is a composite estimate of its basis limit in a vacuum, with ωB97M-V's solvation energy added: Hartree–Fock in quadruple zeta, MP2's correlation extrapolated from triple and quadruple zeta (both by PySCF), and Psi4's DLPNO-CCSD(T) less its local MP2 in triple zeta, with its normal cut-offs, but for a tight one on pairs and looser ones on triples. The bases are jun-cc-pV(n+d)Z for H, B to F and Al to Cl, cc-pwCVnZ for the d block, and aug-cc-pwCVnZ less its highest diffuse shell for the heavier p block, with core potentials from Cu on. The d block's outer cores and the heavier p block's d shells are correlated, and other cores are frozen. On 14 small reactions of ours, the local approximation was 0.014 eV (0.6% of their mean size) from canonical CCSD(T) on average, and at most 0.04 eV (3%), and bound every complex a little too weakly.", "charges_and_bond_orders": "Charges, Wiberg's bond orders (both in intrinsic atomic orbitals) and frontier levels are ωB97M-V's in SMD. Atoms are numbered by their lines in that point's own structure, and angles are in degrees.", "free_energies": "A free energy adds to each method's energy the zero-point and thermal terms of a rigid rotor and harmonic oscillator, with Grimme's free-rotor entropy for soft modes, at 1 mol/L. Each state is the lowest arrangement that was found for it, with no symmetry number or entropy of conformers, so values are for one bond. Changes of conformer and of hydrogen bonds, the moves of protons away from an intermediate's centre or within the reactants' and products' complexes, and a metal's uptake of water are all taken to be fast.", "barriers_and_rates": "The barrier is the largest rise in free energy along the path, from the separate reactants, their complex, or any intermediate that is reached before that rise's top. B3LYP-D4, with estimated thermal terms, judges which minima off the path are so reached. But where such a minimum seemed deep enough to raise the barrier, and its way in lay within about 30 kJ/mol of that top, ωB97M-V at 25 °C settles it for all methods. Every method's barrier is along the path that is lowest by ωB97M-V, which needn't be its own lowest. Rates are Eyring's, with no tunnelling or recrossing. The continuum is that of pure water at 25 °C at every temperature, which is a rough stand-in for a hot or concentrated bath, and its own entropy is counted in the energy. Bringing molecules together costs a gas's entropy here, so a barrier from the separate reactants probably grows too fast with temperature, by roughly 15 kJ/mol in 100 K, and these rates give no reliable activation energy."}, "known_errors": "These calculations missed their check against measurements, in every method. On 31 measured rates of molecules in water, ωB97M-V's barriers are 13 kJ/mol (17%) off on average, which is over a hundredfold in rate. It orders 49 of 53 clearly different pairs of molecules' rates rightly, but its differences are about as far off as the measured ones are large. Against 19 etch rates of Si, Ge and their compounds, each taken as one site's barrier, it's 27 kJ/mol (30%) off, and orders only 16 of 21 clear pairs rightly, so it doesn't predict selectivities. Its 22 activation energies are 30 kJ/mol (51%) too low on average. No molecule tested an oxidation, fluoride's attack on Si, or any bond of Si or Ge but Si–O, and nothing tested HfO₂, ZrO₂, a low-k film or any III–V compound but AlN. For Si–O bonds, ωB97M-V's barriers are 13 kJ/mol (19%) too high on average for four methylsiloxanes with H₃O⁺ and OH⁻, but 30 (30%) too low against six etch rates of silica. In our own tests, three new searches in place of the one, with an earlier and less thorough way of following them up, moved 102 barriers by 4 kJ/mol (6%) on average, 13 of them by over 10, and by at most 26. Converging and vibrating the structures again in a triple-zeta basis on every atom moved 21 smaller cases' barriers by 1.2 kJ/mol (1.4%) on average, and by at most 4. The forces leave out the grid's response. Adding it, on a finer grid, moved 34 structures' free energies by 0.3 kJ/mol on average (0.4% of a typical barrier), and by at most 3.", "separate_reactants": {"about": "The zero of every level is the cluster alone at 1 mol/L, and the etchant together with its waters at 1 mol/L, each in the continuum.", "cluster": {"centre": "Si2", "centre's_charge": 1.96, "centre's_neighbours": [{"atoms": "Si2–O12", "group": "O(Si), which leaves", "length_ang": 1.628, "bond_order": 0.71, "charge": -1.02, "hydrogen_bonds_accepted": 0}, {"atoms": "Si2–O1", "group": "OH", "length_ang": 1.634, "bond_order": 0.75, "charge": -0.91, "hydrogen_bonds_accepted": 0, "angle_from_the_leaving_atom": 110}, {"atoms": "Si2–O3", "group": "OH", "length_ang": 1.625, "bond_order": 0.77, "charge": -0.91, "hydrogen_bonds_accepted": 0, "angle_from_the_leaving_atom": 111}, {"atoms": "Si2–O4", "group": "O(Si)", "length_ang": 1.622, "bond_order": 0.71, "charge": -1.02, "hydrogen_bonds_accepted": 0, "angle_from_the_leaving_atom": 109}], "highest_filled_eV": -10.848, "lowest_empty_eV": 0.76}, "etchant_with_its_waters": {"molecules": "F⁻ + 3 H₂O", "highest_filled_eV": -11.043, "imaginary_modes_counted_as_real_per_cm": ["44i"]}}, "mechanism": "associative: the centre takes a new group, and the bond breaks afterwards", "lowest_path_found": [{"point": "the reactants' complex", "molecules": "Si₅H₁₀O₇ + F⁻ + 3 H₂O", "free_energy_at_25_C_kJ_per_mol": {"ωB97M-V": 10.3, "PBE0-D3(BJ)": 6.9, "r²SCAN-D4": -0.3, "LC-ωPBE-D3(BJ)": 15.1, "ωB97M-V in C-PCM": 3.1}, "energy_without_thermal_terms_by_ωB97M-V_kJ_per_mol": -69.1, "centre": "Si2", "centre's_charge": 1.92, "centre's_neighbours": [{"atoms": "Si2–O12", "group": "O(Si), which leaves", "length_ang": 1.631, "bond_order": 0.71, "charge": -1.01, "hydrogen_bonds_accepted": 0}, {"atoms": "Si2–O1", "group": "OH", "length_ang": 1.629, "bond_order": 0.76, "charge": -0.93, "hydrogen_bonds_accepted": 0, "angle_from_the_leaving_atom": 107}, {"atoms": "Si2–O3", "group": "OH", "length_ang": 1.617, "bond_order": 0.81, "charge": -0.95, "hydrogen_bonds_accepted": 0, "angle_from_the_leaving_atom": 108}, {"atoms": "Si2–O4", "group": "O(Si)", "length_ang": 1.641, "bond_order": 0.68, "charge": -1.02, "hydrogen_bonds_accepted": 0, "angle_from_the_leaving_atom": 108}]}, {"point": "saddle 1", "what": "Between the two ends of its descents, Si2–F13 forms.", "unstable_mode_per_cm": "132i", "that_mode_mostly_changes": ["Si2–F13"], "free_energy_at_25_C_kJ_per_mol": {"ωB97M-V": 17.9, "PBE0-D3(BJ)": 29.6, "r²SCAN-D4": 15.9, "LC-ωPBE-D3(BJ)": 31.1, "ωB97M-V in C-PCM": 18.6}, "energy_without_thermal_terms_by_ωB97M-V_kJ_per_mol": -59.0, "centre": "Si2", "centre's_charge": 1.9, "centre's_neighbours": [{"atoms": "Si2–O12", "group": "O(Si), which leaves", "length_ang": 1.654, "bond_order": 0.66, "charge": -1.01, "hydrogen_bonds_accepted": 0}, {"atoms": "Si2–O1", "group": "OH", "length_ang": 1.655, "bond_order": 0.73, "charge": -0.91, "hydrogen_bonds_accepted": 0, "angle_from_the_leaving_atom": 117}, {"atoms": "Si2–O3", "group": "OH", "length_ang": 1.639, "bond_order": 0.77, "charge": -0.92, "hydrogen_bonds_accepted": 0, "angle_from_the_leaving_atom": 118}, {"atoms": "Si2–O4", "group": "O(Si)", "length_ang": 1.683, "bond_order": 0.62, "charge": -1.03, "hydrogen_bonds_accepted": 0, "angle_from_the_leaving_atom": 98}, {"atoms": "Si2–F13", "group": "F", "length_ang": 2.157, "bond_order": 0.23, "charge": -0.64, "hydrogen_bonds_accepted": 2, "angle_from_the_leaving_atom": 81}], "other_imaginary_modes_counted_as_real_per_cm": ["8i"]}, {"point": "intermediate 1", "what": "an adduct", "molecules": "Si₅H₁₀O₇F⁻ + 3 H₂O", "free_energy_at_25_C_kJ_per_mol": {"ωB97M-V": 11.8, "PBE0-D3(BJ)": 20.7, "r²SCAN-D4": 11.4, "LC-ωPBE-D3(BJ)": 20.6, "ωB97M-V in C-PCM": 7.6}, "energy_without_thermal_terms_by_ωB97M-V_kJ_per_mol": -71.6, "centre": "Si2", "centre's_charge": 1.9, "centre's_neighbours": [{"atoms": "Si2–O12", "group": "O(Si), which leaves", "length_ang": 1.745, "bond_order": 0.53, "charge": -1.01, "hydrogen_bonds_accepted": 1}, {"atoms": "Si2–O1", "group": "OH", "length_ang": 1.674, "bond_order": 0.71, "charge": -0.92, "hydrogen_bonds_accepted": 0, "angle_from_the_leaving_atom": 90}, {"atoms": "Si2–O3", "group": "OH", "length_ang": 1.684, "bond_order": 0.67, "charge": -0.88, "hydrogen_bonds_accepted": 1, "angle_from_the_leaving_atom": 90}, {"atoms": "Si2–O4", "group": "O(Si)", "length_ang": 1.68, "bond_order": 0.63, "charge": -1.02, "hydrogen_bonds_accepted": 0, "angle_from_the_leaving_atom": 92}, {"atoms": "Si2–F13", "group": "F", "length_ang": 1.769, "bond_order": 0.46, "charge": -0.65, "hydrogen_bonds_accepted": 0, "angle_from_the_leaving_atom": 179}]}, {"point": "saddle 2", "what": "Between the two ends of its descents, Si2–O12 breaks.", "unstable_mode_per_cm": "180i", "that_mode_mostly_changes": ["Si2–O12"], "free_energy_at_25_C_kJ_per_mol": {"ωB97M-V": 54.1, "PBE0-D3(BJ)": 57.8, "r²SCAN-D4": 45.9, "LC-ωPBE-D3(BJ)": 65.4, "ωB97M-V in C-PCM": 47.3}, "energy_without_thermal_terms_by_ωB97M-V_kJ_per_mol": -27.1, "centre": "Si2", "centre's_charge": 1.93, "centre's_neighbours": [{"atoms": "Si2–O12", "group": "O(Si), which leaves", "length_ang": 2.352, "bond_order": 0.21, "charge": -1.02, "hydrogen_bonds_accepted": 2}, {"atoms": "Si2–O1", "group": "OH", "length_ang": 1.631, "bond_order": 0.78, "charge": -0.92, "hydrogen_bonds_accepted": 0, "angle_from_the_leaving_atom": 84}, {"atoms": "Si2–O3", "group": "OH", "length_ang": 1.635, "bond_order": 0.76, "charge": -0.91, "hydrogen_bonds_accepted": 0, "angle_from_the_leaving_atom": 84}, {"atoms": "Si2–O4", "group": "O(Si)", "length_ang": 1.641, "bond_order": 0.68, "charge": -1.01, "hydrogen_bonds_accepted": 0, "angle_from_the_leaving_atom": 82}, {"atoms": "Si2–F13", "group": "F", "length_ang": 1.657, "bond_order": 0.55, "charge": -0.62, "hydrogen_bonds_accepted": 0, "angle_from_the_leaving_atom": 179}]}, {"point": "the products' complex", "molecules": "Si₅H₁₀O₇F⁻ + 3 H₂O", "free_energy_at_25_C_kJ_per_mol": {"ωB97M-V": 26.3, "PBE0-D3(BJ)": 21.8, "r²SCAN-D4": 13.8, "LC-ωPBE-D3(BJ)": 33.9, "ωB97M-V in C-PCM": 22.7}, "energy_without_thermal_terms_by_ωB97M-V_kJ_per_mol": -53.8, "centre": "Si2", "centre's_charge": 1.93, "centre's_neighbours": [{"atoms": "Si2–O12", "group": "OH(Si), which leaves", "length_ang": 3.609, "bond_order": 0, "charge": -0.93, "hydrogen_bonds_accepted": 1}, {"atoms": "Si2–O1", "group": "O", "length_ang": 1.577, "bond_order": 0.97, "charge": -1.06, "hydrogen_bonds_accepted": 2}, {"atoms": "Si2–O3", "group": "OH", "length_ang": 1.635, "bond_order": 0.75, "charge": -0.94, "hydrogen_bonds_accepted": 0}, {"atoms": "Si2–O4", "group": "O(Si)", "length_ang": 1.643, "bond_order": 0.67, "charge": -1.02, "hydrogen_bonds_accepted": 0}, {"atoms": "Si2–F13", "group": "F", "length_ang": 1.628, "bond_order": 0.59, "charge": -0.6, "hydrogen_bonds_accepted": 0}]}], "barrier": {"at_25_C_kJ_per_mol": {"ωB97M-V": 54.1, "PBE0-D3(BJ)": 57.8, "r²SCAN-D4": 46.3, "LC-ωPBE-D3(BJ)": 65.4, "ωB97M-V in C-PCM": 47.3}, "range_over_the_methods_kJ_per_mol": 19.1, "that_range_as_percent_of_ωB97M-V's_barrier": 35, "by_ωB97M-V_it_runs": "from the separate reactants to saddle 2", "its_parts_by_ωB97M-V_kJ_per_mol": {"energy_in_a_vacuum": -117.3, "the_continuum": 90.2, "zero_point_energy": 15.6, "thermal_enthalpy": -6.6, "minus_T_times_entropy": 72.3}, "the_same_rise_by_the_structures'_B3LYP-D4_kJ_per_mol": 65.3}, "rates": [{"celsius": 25, "barrier_by_ωB97M-V_kJ_per_mol": 54.1, "log10_of_the_rate_per_second_with_1_mol_per_L_of_etchant": {"ωB97M-V": 3.3, "PBE0-D3(BJ)": 2.7, "r²SCAN-D4": 4.7, "LC-ωPBE-D3(BJ)": 1.3, "ωB97M-V in C-PCM": 4.5}, "log10_of_the_dilute_rate_constant_from_the_separate_reactants_by_ωB97M-V_L_per_mol_s": 3.3}, {"celsius": 80, "barrier_by_ωB97M-V_kJ_per_mol": 66.7, "log10_of_the_rate_per_second_with_1_mol_per_L_of_etchant": {"ωB97M-V": 3.0, "PBE0-D3(BJ)": 2.5, "r²SCAN-D4": 4.2, "LC-ωPBE-D3(BJ)": 1.3, "ωB97M-V in C-PCM": 4.0}}], "net_reaction": {"about": "That bond's reaction with the neutral reagent, between separate molecules in the continuum with no explicit water, each at 1 mol/L but for water, which is pure. Against eight measured equilibria, ωB97M-V's net reactions are 28 kJ/mol (109%) too favourable for the four in which HF replaces a borate's OH, and 6 (47%) off on average for the rest. Against the NBS tables (Wagman et al., J. Phys. Chem. Ref. Data 11, Suppl. 2, 1982), ωB97M-V in SMD hydrates a lone HF 14 kJ/mol (43%) too weakly, and a water 4 kJ/mol (16%) too strongly, which by itself makes the side with HF too high.", "smiles": "F + O[Si]1(O)O[SiH2]O[SiH2]O[SiH2]O[SiH2]O1 >> O[SiH2]O[SiH2]O[SiH2]O[SiH2]O[Si](O)(O)F", "free_energy_at_25_C_kJ_per_mol": {"ωB97M-V": -9.8, "PBE0-D3(BJ)": -8.6, "r²SCAN-D4": -14.4, "LC-ωPBE-D3(BJ)": -6.9, "CCSD(T)": -6.5, "ωB97M-V in C-PCM": -8.6}, "energy_without_thermal_terms_by_ωB97M-V_kJ_per_mol": -48.4}, "starts_in_the_search": 9604, "series": ["Si(OH)₂ in a ring of O and SiH₂, in which what changes is the ring's size", "Si(OH)₂–O in the ring Si(OH)₂O(SiH₂O)₄ with each etchant"], "structures_ang": {"the separate cluster": ["O -0.365 1.023 1.931", "Si 0.872 1.494 0.974", "O 1.691 2.681 1.723", "O 1.939 0.295 0.734", "Si 2.271 -1.304 0.605", "O 0.891 -2.122 0.268", "Si -0.700 -2.386 0.527", "O -1.535 -1.003 0.171", "Si -2.364 -0.320 -1.086", "O -1.320 0.528 -2.017", "Si -0.085 1.610 -2.015", "O 0.297 1.988 -0.466", "H -1.011 0.399 1.554", "H 1.243 3.515 1.929", "H 3.207 -1.499 -0.515", "H 2.822 -1.783 1.888", "H -1.144 -3.466 -0.373", "H -0.935 -2.683 1.951", "H -3.366 0.586 -0.496", "H -2.961 -1.382 -1.917", "H -0.524 2.843 -2.692", "H 1.077 0.986 -2.677"], "the reactants' complex": ["O 1.185 0.242 0.928", "Si 0.090 -0.840 1.462", "O -0.594 -0.448 2.874", "O -1.070 -1.053 0.321", "Si -1.481 -0.930 -1.252", "O -0.608 0.274 -1.969", "Si 0.917 0.555 -2.528", "O 1.831 -0.776 -2.294", "Si 2.928 -1.718 -1.536", "O 2.150 -2.825 -0.616", "Si 1.700 -3.408 0.847", "O 0.867 -2.260 1.665", "F -1.444 1.912 2.972", "O -3.274 1.820 1.134", "O 0.254 2.735 1.128", "O -1.698 2.808 -0.885", "H 0.907 1.204 0.937", "H -0.961 0.496 2.963", "H -2.901 -0.551 -1.345", "H -1.198 -2.209 -1.935", "H 1.478 1.713 -1.808", "H 0.830 0.805 -3.979", "H 3.805 -0.883 -0.689", "H 3.688 -2.444 -2.571", "H 0.831 -4.577 0.616", "H 2.896 -3.759 1.638", "H -4.020 2.376 1.401", "H -2.620 1.872 1.887", "H -0.349 2.851 0.358", "H -0.366 2.530 1.877", "H -1.430 2.019 -1.389", "H -2.344 2.469 -0.215"], "saddle 1": ["O -2.294 0.270 -1.495", "Si -0.943 -0.415 -0.828", "O 0.199 -1.083 -1.795", "O -1.669 -1.852 -0.338", "Si -1.939 -2.566 1.093", "O -0.534 -2.928 1.871", "Si 0.869 -2.374 2.500", "O 0.594 -1.200 3.609", "Si -0.172 0.184 4.033", "O 0.067 1.347 2.908", "Si 0.072 1.543 1.266", "O -0.491 0.125 0.668", "F -0.078 1.474 -1.410", "O 1.801 0.151 -3.739", "O -0.333 1.988 -4.016", "O 2.500 2.016 -1.785", "H -2.148 1.167 -1.827", "H 0.745 -0.532 -2.399", "H -2.744 -1.699 1.983", "H -2.629 -3.848 0.844", "H 1.732 -1.842 1.427", "H 1.514 -3.499 3.204", "H -1.618 -0.093 4.167", "H 0.411 0.654 5.304", "H 1.472 1.800 0.882", "H -0.821 2.680 0.977", "H 1.083 0.724 -4.086", "H 2.282 0.756 -3.131", "H -0.309 1.859 -3.037", "H -1.180 1.610 -4.296", "H 1.555 1.846 -1.545", "H 3.007 1.739 -1.008"], "intermediate 1": ["O -0.286 -2.696 -1.491", "Si 0.245 -1.651 -0.295", "O 1.868 -1.216 -0.183", "O -0.824 -1.078 0.867", "Si -1.306 -1.710 2.298", "O -2.398 -0.642 2.924", "Si -3.054 0.828 2.630", "O -1.881 1.912 2.260", "Si -0.336 2.171 1.789", "O -0.181 1.966 0.168", "Si -0.841 1.116 -1.092", "O -0.063 -0.286 -1.336", "F 0.576 -3.039 0.752", "O 1.064 -0.506 -3.821", "O 2.738 1.355 -0.441", "O 3.017 1.436 -3.234", "H -0.218 -3.627 -1.235", "H 2.391 -1.804 0.381", "H -2.004 -3.000 2.130", "H -0.193 -1.811 3.264", "H -3.991 0.747 1.491", "H -3.733 1.277 3.861", "H 0.560 1.228 2.490", "H 0.002 3.573 2.096", "H -0.648 1.945 -2.300", "H -2.281 0.925 -0.814", "H 1.437 -1.396 -3.900", "H 0.640 -0.488 -2.928", "H 2.455 0.414 -0.329", "H 2.949 1.448 -2.252", "H 2.367 0.750 -3.503", "H 1.931 1.860 -0.249"], "saddle 2": ["O 1.141 2.742 0.048", "Si 0.262 1.624 0.846", "O 0.978 0.313 1.511", "O -1.338 1.523 0.492", "Si -2.823 1.360 1.145", "O -2.858 0.085 2.176", "Si -2.182 -1.322 2.669", "O -1.477 -2.096 1.412", "Si -1.575 -2.519 -0.170", "O -1.765 -1.202 -1.112", "Si -0.889 -0.062 -1.952", "O 0.428 0.409 -1.162", "F 0.118 2.474 2.260", "O 4.406 0.157 -1.253", "O 2.359 1.831 -2.280", "O 2.226 -1.295 -0.412", "H 1.585 2.496 -0.796", "H 1.361 -0.372 0.926", "H -3.776 1.123 0.045", "H -3.186 2.565 1.920", "H -1.139 -1.050 3.675", "H -3.264 -2.163 3.221", "H -0.320 -3.225 -0.505", "H -2.757 -3.387 -0.360", "H -0.501 -0.716 -3.235", "H -1.846 1.027 -2.262", "H 3.707 -0.454 -0.916", "H 4.825 0.519 -0.457", "H 3.164 1.358 -1.975", "H 1.624 1.202 -2.045", "H 1.520 -0.728 -0.858", "H 1.992 -2.216 -0.597"], "the products' complex": ["O -2.059 -0.193 -0.558", "Si -1.200 -0.457 -1.854", "O -0.507 0.852 -2.547", "O -0.059 -1.614 -1.609", "Si 1.438 -2.128 -2.001", "O 2.551 -0.962 -1.700", "Si 2.919 0.511 -1.103", "O 1.909 0.890 0.144", "Si 1.532 0.386 1.669", "O 1.006 -1.156 1.628", "Si -0.234 -2.225 1.823", "O -1.681 -1.518 1.563", "F -2.107 -1.072 -3.058", "O -2.229 2.153 0.587", "O -0.001 2.889 -0.842", "O -2.475 0.765 3.044", "H -1.843 -1.016 0.670", "H -0.322 1.638 -1.968", "H 1.754 -3.306 -1.173", "H 1.505 -2.447 -3.444", "H 4.309 0.463 -0.609", "H 2.730 1.544 -2.136", "H 2.755 0.437 2.496", "H 0.480 1.292 2.163", "H -0.233 -2.695 3.227", "H 0.025 -3.348 0.898", "H -2.217 1.262 0.111", "H -3.040 2.594 0.292", "H -0.790 2.753 -0.262", "H 0.724 2.434 -0.379", "H -2.211 -0.095 2.655", "H -2.427 1.370 2.273"]}, "run_times": ["search by a learned potential (OrbMol-v2) plus a model of solvation (32 atoms): 940 s on 32 vCPUs (AMD EPYC).", "convergence of saddles, with the descents to their ends, by B3LYP-D4 in C-PCM water, in PySCF, 2 runs (32 atoms): 1,019 to 1,303 s each on 16 vCPUs (AMD EPYC).", "relaxation of the lowest candidates by B3LYP-D4 in C-PCM water, in PySCF, 4 runs (24 to 32 atoms): 393 to 809 s each on 16 vCPUs (AMD EPYC).", "vibrations by B3LYP-D4 in C-PCM water, in PySCF, 6 runs (24 to 32 atoms): 524 to 1,396 s each on 32 vCPUs (AMD EPYC, Intel Xeon).", "search by a learned potential (OrbMol-v2) plus a model of solvation, 3 runs (10 to 24 atoms): 170 to 430 s each on 16 vCPUs (AMD EPYC, Intel Xeon).", "relaxation of the lowest candidates by B3LYP-D4 in C-PCM water, in PySCF (22 atoms): 421 s on 8 vCPUs (AMD EPYC).", "vibrations by B3LYP-D4 in C-PCM water, in PySCF (22 atoms): 723 s on 16 vCPUs (AMD EPYC).", "relaxation of the lowest candidates by B3LYP-D4 in C-PCM water, in PySCF, 2 runs (2 to 10 atoms): 12 to 149 s each on 4 vCPUs (AMD EPYC, Intel Xeon).", "vibrations by B3LYP-D4 in C-PCM water, in PySCF, 2 runs (2 to 10 atoms): 7 to 75 s each on 4 vCPUs (AMD EPYC, Intel Xeon).", "search by a learned potential (OrbMol-v2) plus a model of solvation (2 atoms): 11 s on 4 vCPUs (AMD EPYC).", "def2-TZVPD single points in PySCF, in four functionals in SMD water, and in ωB97M-V also in C-PCM and a vacuum, 6 runs (24 to 32 atoms): 497 to 1,260 s each on 8 vCPUs (AMD EPYC).", "def2-TZVPD single points in PySCF, in four functionals in SMD water, and in ωB97M-V also in C-PCM and a vacuum, 3 runs (2 to 22 atoms): 11 to 1,274 s each on 4 vCPUs (AMD EPYC, Intel Xeon)."]}